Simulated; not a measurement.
{"formula": "KPuSnF6", "space_group": "P3", "property": "relaxed structure and formation energy", "method": {"name": "r²SCAN", "program": "dft", "known_error": "On compounds of Pa to Cm in our tests, with or without rVV10, it missed over 50 measured formation enthalpies by 0.07 to 0.08 eV per atom and 147 volumes by 2.2% on average."}, "notes": ["A learned potential took the relaxation's first steps, and DFT finished it. No distortion of lower symmetry was looked for, except any that an order of spins or orbitals brings, so the crystal may be unstable against one.", "The values with spin–orbit coupling rest on a further run, with no atom moved and the spins started along c. All the others leave it out. With Pa to Cm we haven't tested the coupling's effect on the formation energy against measurement, and it can differ much between functionals and between programs.", "The hull is built from a list of measured and predicted phases of these elements, in the same method. Most of those were relaxed by a learned potential and then loosely by DFT, which in a few left the potential's cell as it was.", "In our tests the cohesive energies of Th to Cm missed by up to 1 eV per atom.", "The density takes Pu's mass number as 244.", "A label such as F1 counts that element's sites, in the structure's order.", "Our list of phases has no other structure of this formula, so none was compared.", "A partly filled 5f shell has several states in r²SCAN, and a calculation can end in one that is up to 0.1 eV per atom above the lowest, with another gap and another ranking of the magnetic orders.", "The moments on plutonium are the spins alone, without the orbital moment, which opposes the spin and is usually as large or larger. The real moments on plutonium, and their order, may be quite different, or they may vanish. With five 5f electrons plutonium's real moment is about 1 μB at most, and with six it is zero, so a larger spin here doesn't mean a larger real moment.", "Plutonium has no stable isotope, so this crystal is radioactive.", "Its gap is called direct or indirect in the zone of the magnetic cell, which is twice as large as the crystal's primitive cell and folds its bands. r²SCAN puts the filled 5f levels of plutonium too high and the empty ones too low, so the real gap may be much wider than r²SCAN's, as it was by 1.5 to 2 eV in our tests of three dioxides.", "Its two gaps alone don't show whether spin–orbit coupling has inverted the bands.", "With spin–orbit coupling a gap in r²SCAN is usually too narrow, unless the bands are inverted, so it needn't be nearer the real one than the gap without.", "r²SCAN can choose the wrong magnetic order, or give one to a crystal that really has none."], "structure": {"cell": {"a": 6.511, "c": 3.774}, "sites": [["K", "1a", 0, 0, 0], ["Pu", "1b", "1/3", "2/3", 0.4298], ["Sn", "1c", "2/3", "1/3", 0.7891], ["F", "3d", 0.1042, 0.6767, 0.9208], ["F", "3d", 0.373, 0.0661, 0.4518]], "relaxed_in": "r²SCAN", "before_relaxation": {"source": "a calculated one from the Alexandria database", "space_group": "P3", "cell": {"a": 6.578, "c": 3.801}, "sites": [["K", "1a", 0, 0, 0], ["Pu", "1b", "1/3", "2/3", 0.4323], ["Sn", "1c", "2/3", "1/3", 0.8027], ["F", "3d", 0.1, 0.6722, 0.9272], ["F", "3d", 0.371, 0.06, 0.4501]]}}, "values": {"formation_energy_eV_per_atom": -3.308, "energy_above_hull_meV_per_atom": 62, "cohesive_energy_eV_per_atom": 4.71, "band_gap_eV": 0.72, "gap_is_direct": false, "least_direct_gap_eV": 0.74, "density_g_per_cm3": 6.18, "volume_Å3_per_atom": 15.39, "magnetic_order": "antiferromagnetic", "kind_of_order_is_decided_in_this_method": null, "net_moment_μB_per_formula_unit": 0.0, "formation_energy_with_spin_orbit_eV_per_atom": -3.279, "band_gap_with_spin_orbit_eV": 0.34, "dimensions_of_bonding": 3, "is_polar": true, "nearest_neighbours_Å": {"Sn–F": 2.23, "Pu–F": 2.4, "K–F": 2.53}, "neighbours": {"K": "9 F (3 at 2.53, 3 at 2.82 and 3 at 3.05 Å)", "Pu": "9 F (3 at 2.40, 3 at 2.45 and 3 at 2.48 Å)", "Sn": "6 F (3 at 2.23 and 3 at 2.64 Å) [3 more F at 3.10 Å]", "F1": "2 Pu at 2.40 and 2.45 Å, 1 K at 2.53 Å and 1 Sn at 2.64 Å", "F2": "1 Sn at 2.23 Å, 1 Pu at 2.48 Å and 2 K at 2.82 and 3.05 Å"}, "shortest_distances_of_other_pairs_Å": {"K–K": 3.77, "Pu–Pu": 3.77, "Sn–Sn": 3.77, "K–Sn": 3.84, "Pu–Sn": 4.0}, "lowest_mixture_of_other_formulas": [{"formula": "KSnF3", "space_group": "P-1", "share_of_atoms": 0.556, "formation_energy_eV_per_atom": -2.711, "structure_is_from": "the Materials Project"}, {"formula": "PuF3", "space_group": "P6_3cm", "share_of_atoms": 0.444, "formation_energy_eV_per_atom": -4.194, "structure_is_by_analogy": true}], "energy_above_that_mixture_meV_per_atom": 62}, "notes_on_the_results": {"notes": ["Through its 9 F, Pu shares faces with 2 Pu, edges with 3 Sn, and corners with 3 Sn. Through its 6 F, Sn shares edges with 3 Pu, and corners with 3 Pu. That count leaves out K.", "The formation energy is relative to bcc K, distorted δ-Pu (not its usual form, antiferromagnetic in r²SCAN, unlike the real metal), grey Sn and F₂ molecules.", "A run with spin–orbit coupling can settle in several states, so it was started both afresh and from the saved density of a run without the coupling. The start from the density gives the values with the coupling, since it ended 68 meV per Pu atom below the fresh start, which had a gap of 0.28 eV. These starts can't rule out a still lower state. Each run that read the density was on the DFT code, and its time includes a repeat of the run that saved it.", "The runs that ranked the magnetic orders may have filled the f orbitals differently. Another order may be as low or lower, so the one that is given isn't established."]}, "run_times": {"relaxation_and_ground_state": ["The learned potential PET-OMat, first guess at the structure, which DFT may not use (9 atoms): 7 s on 4 vCPUs (AMD EPYC).", "r²SCAN single point, 8 runs (9 atoms, spin-polarised): from 45 s to 2.3 min (both of those: 112 k-points, light settings) on 4 vCPUs (Intel Xeon), summing to 10 min.", "r²SCAN single point, 8 runs (spin-polarised): from 16 s (18 atoms, 81 k-points, light settings) to 3.0 min (9 atoms, 750 k-points) on 16 vCPUs (Intel Xeon), summing to 12 min.", "r²SCAN relaxation, 3 runs (spin-polarised): from 2.6 min (9 atoms, 288 k-points, 7 steps) to 22 min (9 atoms, 160 k-points, 20 steps) on 16 vCPUs (Intel Xeon), summing to 29 min.", "r²SCAN single point with band energies, 3 runs (18 atoms, spin-polarised): from 53 s (4×4×4 k-mesh, bands at 9 k-points) to 2.0 min (144 k-points, bands at 94 k-points) on 16 vCPUs (Intel Xeon), summing to 4.5 min.", "r²SCAN+SOC single point with band energies, 4 runs (18 atoms, 4×4×4 k-mesh): from 2.2 min (bands at 9 k-points) to 11 min (with a search for the band edges over many further k-points) on 16 vCPUs (Intel Xeon), summing to 23 min.", "Together these used 19 vCPU-hours."]}}